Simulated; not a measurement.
{"material": "amorphous SiO₂/largely crystalline HfO₂ with an oxide layer of 75% Ti and 25% Ta", "family": "dipole layers between amorphous silica and largely crystalline hafnia", "design": {"dopant": "Ti", "codopant": "Ta", "share": 25}, "added_cations_1e14_per_cm2": {"Ta": 1.81, "Ti": 5.44}, "method": "Learned potentials made this structure. NEP89 quenched the two films, and PET-MAD relaxed them, and then, with every mass set to 25 u, melted the middle of the stack at 5000 K, held it at 3200 K for 4.5 ps, cooled it to 1400 K in 9 ps and then to 100 K, and relaxed it. r²SCAN at 500 eV (PAW, Γ point, dipole correction) then relaxed it for up to 12 steps, towards 0.12 eV/Å. Atoms tagged 0 stayed where the potentials put them, and those tagged 2 moved as one body. The undoped stacks' and crystalline oxides' values were calculated beforehand in the DFT code, with the same PAW files. A threshold shift is the vacuum step of a blank, which is the same stack with a layer of HfO₂, less this stack's.", "check_against_measurements": "This method missed its check: for six elements, differences between mean shifts were 0.32 V off, where 0.25 was allowed and predicting no change gives 0.44. That supports a large change's direction, and not its size. The other quantities are unchecked. Measured with Ti alone, in other stacks: about +0.25 V for 1 nm of its oxide (Maeng et al., Applied Physics Letters 96, 082905, 2010).", "limits": "There is no silicon channel, gate metal or fixed charge, and the layer was put at the interface by hand. The potentials have no explicit long-range electrostatics. PET-MAD's energies favour large dipoles more than r²SCAN's do, so it probably exaggerates differences between layers. The slab's free faces can set its gap. The melt's height is fixed by an assumed volume for each oxide, which the added thickness mostly repeats.", "note": "This is one small glass. Its step scatters from glass to glass by 0.6 to 1.2 V, depending on the layer, so only the mean of many is a prediction. A state's shares are as the DFT code divides it among the atoms, and another division would give other shares.", "zero_of_the_shifts": "The blank only adds HfO₂ to HfO₂, which should shift nothing, yet its vacuum step lies 0.26 ± 0.05 V from that of the stack with no layer, for an unknown cause. So the zero of these shifts is unsure by about that much, and those from the blank were mostly more negative than the measured ones.", "threshold_shift_of_all_cells_V": {"mean": -0.002, "standard_error": 0.066, "cells": 128, "mean_from_the_stack_with_no_layer": 0.263}, "r2SCAN": {"vacuum_step_hafnia_less_silica_eV": -1.796, "slab_gap_eV": 3.31, "highest_filled_state_shares": {"O": 0.95, "Si": 0.0, "Hf": 0.05, "Ti": 0.0, "Ta": 0.0}, "lowest_empty_state_shares": {"O": 0.21, "Si": 0.01, "Hf": 0.03, "Ti": 0.74, "Ta": 0.01}, "threshold_shift_V": 0.303, "largest_force_left_eV_per_angstrom": 0.088, "dopants": {"Ta": {"effective_coordination_number": 4.93, "oxygen_bond_angstrom": 1.956, "share_of_its_oxygens_on_Si": 0.11, "share_of_its_oxygens_on_Hf": 0.56}, "Ti": {"effective_coordination_number": 4.64, "oxygen_bond_angstrom": 1.886, "share_of_its_oxygens_on_Si": 0.36, "share_of_its_oxygens_on_Hf": 0.44}}, "Si_O_Si_bridges": 42, "oxygens_on_one_Si": 12, "O_O_bonds": 0}, "HSE06_on_that_structure": {"vacuum_step_hafnia_less_silica_eV": -1.939, "slab_gap_eV": 4.603}, "structure_from_the_learned_potentials": {"cell_angstrom": [10.5, 10.5, 29.0], "elements": "O Si Si O O Si Si O O Si O O Si O O O O O Si O O O O O O O O O Si O O Si O O O Si Si O O O Si O O O Si O O Si O O Si Si Si O Si O O O O Si O O Si Si Si O Si Si O O O O Hf Hf O Hf Hf O O O Hf Hf O O O O O O O O O O Hf O O O Hf Hf Hf O O O O O O Hf O Hf O O O O O O O O O Hf Hf Hf O O O Hf O O O Hf O O Hf Hf Hf O O Hf O O Hf O O Hf O Hf Ti O O O Ti O O O O O Ti O Ti O O O O O O Ta Ti O O Ti Ta", "tags": "1000101111101001001100001010101011101111000010000101110001101010001001101211121122121222121222211212211122211212112222212111111212112122221111221111111111111111111111111", "positions_angstrom": [[10.099, 10.482, 9.963], [2.773, 7.508, 5.985], [5.548, 6.995, 6.789], [3.584, 1.217, 7.73], [2.408, 2.162, 9.692], [3.217, 6.475, 8.495], [0.006, 5.036, 10.477], [3.232, 2.776, 12.011], [3.413, 10.3, 10.173], [8.926, 9.579, 13.613], [8.352, 2.534, 9.012], [2.497, 7.604, 7.584], [3.166, 9.732, 11.706], [8.548, 8.969, 5.827], [0.393, 4.509, 6.564], [2.794, 4.643, 15.823], [6.854, 7.806, 7.301], [10.115, 5.268, 8.927], [3.634, 1.174, 9.326], [6.268, 7.233, 13.604], [9.142, 8.653, 8.397], [6.147, 5.694, 6.028], [2.276, 0.732, 5.598], [8.913, 0.657, 7.364], [1.36, 4.203, 10.721], [10.33, 0.14, 5.22], [2.335, 0.239, 12.66], [8.212, 4.478, 7.271], [3.182, 3.335, 13.502], [4.796, 1.503, 5.448], [9.212, 4.25, 11.053], [2.027, 4.667, 6.517], [2.85, 6.668, 10.042], [1.808, 2.692, 14.217], [5.056, 1.904, 9.68], [0.05, 9.358, 8.818], [5.399, 3.494, 9.473], [4.655, 9.322, 12.24], [7.589, 9.406, 14.532], [2.236, 8.39, 11.82], [6.69, 4.342, 6.728], [7.545, 0.778, 5.104], [4.416, 7.71, 5.833], [2.776, 3.269, 6.108], [8.718, 0.259, 10.816], [5.593, 3.934, 7.87], [2.401, 5.958, 5.55], [9.656, 5.201, 7.379], [9.346, 6.672, 6.768], [8.553, 1.778, 11.431], [8.824, 0.057, 5.832], [2.751, 3.435, 10.61], [1.586, 7.427, 10.72], [0.954, 8.326, 9.578], [1.202, 10.078, 5.925], [2.55, 5.073, 8.006], [4.798, 6.534, 8.149], [0.384, 6.442, 11.206], [4.066, 4.245, 10.038], [6.364, 1.635, 5.861], [6.684, 3.756, 10.46], [6.475, 1.238, 7.443], [8.188, 3.105, 10.537], [3.366, 1.736, 6.214], [7.773, 1.135, 8.426], [0.888, 9.844, 7.516], [6.482, 6.291, 14.912], [8.456, 7.984, 7.093], [6.737, 3.186, 5.616], [5.078, 5.566, 15.353], [7.538, 0.139, 9.678], [1.851, 8.677, 5.332], [2.532, 1.013, 18.218], [4.603, 2.252, 23.47], [3.477, 2.403, 16.988], [4.647, 3.627, 19.766], [1.165, 8.775, 19.752], [2.852, 1.104, 23.894], [6.003, 2.45, 18.983], [7.034, 7.21, 16.151], [2.85, 10.17, 22.367], [6.355, 10.168, 22.365], [1.336, 4.328, 17.989], [4.602, 3.505, 21.889], [3.9, 10.042, 17.813], [6.354, 8.796, 23.835], [9.853, 8.795, 23.847], [8.113, 8.757, 21.884], [6.051, 2.871, 16.225], [2.85, 6.357, 23.896], [6.315, 9.922, 20.338], [4.602, 0.781, 22.08], [9.85, 4.915, 22.371], [8.102, 6.033, 22.076], [6.353, 1.104, 23.894], [2.828, 10.005, 20.168], [7.958, 9.13, 19.491], [4.602, 7.503, 23.467], [1.269, 3.357, 16.177], [1.094, 8.757, 21.884], [8.105, 3.507, 21.887], [9.064, 2.002, 16.838], [9.895, 9.714, 20.032], [1.213, 9.825, 18.032], [1.101, 0.784, 22.078], [2.849, 4.916, 22.374], [4.601, 6.03, 22.081], [1.147, 3.505, 19.819], [3.033, 2.319, 19.669], [6.354, 3.545, 23.842], [2.792, 4.812, 20.204], [8.104, 0.784, 22.075], [6.633, 0.603, 16.64], [8.214, 7.158, 19.376], [1.101, 3.506, 21.891], [2.848, 8.796, 23.835], [6.352, 6.355, 23.894], [8.104, 2.251, 23.469], [6.352, 4.917, 22.371], [8.112, 5.263, 19.574], [4.603, 8.756, 21.884], [6.287, 8.792, 18.174], [0.616, 1.735, 19.052], [3.316, 8.97, 16.072], [8.157, 0.845, 18.871], [1.096, 1.336, 16.491], [9.915, 4.608, 20.213], [8.104, 7.503, 23.467], [9.853, 6.685, 16.32], [9.848, 3.543, 23.845], [1.399, 0.584, 14.342], [9.952, 0.529, 17.85], [1.099, 7.504, 23.468], [1.045, 6.986, 19.081], [9.849, 6.351, 23.896], [9.852, 10.165, 22.369], [9.852, 1.1, 23.896], [1.1, 6.032, 22.08], [4.637, 9.117, 19.523], [9.958, 0.269, 14.021], [6.277, 4.879, 20.257], [2.632, 6.058, 18.35], [2.852, 3.546, 23.846], [1.101, 2.25, 23.473], [5.586, 8.939, 13.734], [2.743, 7.115, 16.608], [10.1, 4.114, 15.552], [3.865, 7.926, 14.366], [4.478, 3.919, 16.386], [1.401, 6.464, 14.27], [4.387, 4.751, 18.045], [5.312, 9.408, 15.613], [5.829, 0.598, 13.765], [3.351, 0.393, 15.211], [3.177, 6.185, 14.63], [9.741, 8.175, 13.809], [0.351, 7.615, 15.085], [8.508, 9.728, 12.041], [8.04, 4.354, 17.76], [1.407, 9.197, 15.29], [8.755, 9.344, 17.398], [4.388, 2.83, 14.469], [3.763, 7.417, 19.285], [5.165, 1.135, 15.313], [7.124, 9.019, 16.522], [3.295, 4.944, 13.305], [7.656, 5.178, 14.782], [8.841, 5.187, 16.16], [7.336, 2.109, 17.633]]}, "structure_after_r2SCAN": {"cell_angstrom": [10.5, 10.5, 29.0], "elements": "O Si Si O O Si Si O O Si O O Si O O O O O Si O O O O O O O O O Si O O Si O O O Si Si O O O Si O O O Si O O Si O O Si Si Si O Si O O O O Si O O Si Si Si O Si Si O O O O Hf Hf O Hf Hf O O O Hf Hf O O O O O O O O O O Hf O O O Hf Hf Hf O O O O O O Hf O Hf O O O O O O O O O Hf Hf Hf O O O Hf O O O Hf O O Hf Hf Hf O O Hf O O Hf O O Hf O Hf Ti O O O Ti O O O O O Ti O Ti O O O O O O Ta Ti O O Ti Ta", "tags": "1000101111101001001100001010101011101111000010000101110001101010001001101211121122121222121222211212211122211212112222212111111212112122221111221111111111111111111111111", "positions_angstrom": [[10.105, 10.5, 9.953], [2.773, 7.508, 5.985], [5.548, 6.995, 6.789], [3.584, 1.217, 7.73], [2.452, 2.221, 9.755], [3.217, 6.475, 8.495], [0.024, 5.094, 10.48], [3.299, 3.003, 12.081], [3.407, 10.362, 10.186], [9.019, 9.873, 13.679], [8.352, 2.543, 8.998], [2.497, 7.604, 7.584], [3.179, 9.86, 11.739], [8.548, 8.969, 5.827], [0.393, 4.509, 6.564], [2.932, 5.009, 15.828], [6.854, 7.806, 7.301], [10.115, 5.268, 8.927], [3.647, 1.223, 9.329], [6.395, 7.621, 13.686], [9.142, 8.653, 8.397], [6.147, 5.694, 6.028], [2.276, 0.732, 5.598], [8.913, 0.657, 7.364], [1.373, 4.256, 10.738], [10.33, 0.14, 5.22], [2.338, 0.374, 12.689], [8.212, 4.478, 7.271], [3.277, 3.664, 13.532], [4.796, 1.503, 5.448], [9.221, 4.314, 11.047], [2.027, 4.667, 6.517], [2.864, 6.701, 10.044], [1.917, 3.033, 14.276], [5.069, 1.945, 9.69], [0.05, 9.358, 8.818], [5.413, 3.532, 9.47], [4.695, 9.59, 12.296], [7.706, 9.789, 14.637], [2.315, 8.468, 11.83], [6.69, 4.342, 6.728], [7.545, 0.778, 5.104], [4.416, 7.71, 5.833], [2.776, 3.269, 6.108], [8.744, 0.326, 10.815], [5.593, 3.934, 7.87], [2.401, 5.958, 5.55], [9.656, 5.201, 7.379], [9.346, 6.672, 6.768], [8.576, 1.851, 11.404], [8.824, 0.057, 5.832], [2.784, 3.524, 10.632], [1.634, 7.492, 10.744], [0.986, 8.376, 9.602], [1.202, 10.078, 5.925], [2.55, 5.073, 8.006], [4.798, 6.534, 8.149], [0.421, 6.5, 11.211], [4.091, 4.307, 10.019], [6.364, 1.635, 5.861], [6.705, 3.809, 10.435], [6.475, 1.238, 7.443], [8.208, 3.165, 10.507], [3.366, 1.736, 6.214], [7.773, 1.135, 8.426], [0.888, 9.844, 7.516], [6.615, 6.69, 15.0], [8.456, 7.984, 7.093], [6.737, 3.186, 5.616], [5.202, 5.946, 15.389], [7.547, 0.162, 9.699], [1.851, 8.677, 5.332], [2.678, 1.456, 18.303], [4.754, 2.782, 23.529], [3.583, 2.809, 17.032], [4.807, 4.12, 19.82], [1.308, 9.26, 19.822], [3.003, 1.633, 23.953], [6.149, 2.94, 19.033], [7.106, 7.62, 16.251], [3.001, 10.699, 22.426], [6.506, 10.697, 22.424], [1.492, 4.781, 18.036], [4.754, 4.034, 21.947], [4.026, 10.475, 17.867], [6.506, 9.325, 23.894], [10.004, 9.324, 23.905], [8.265, 9.286, 21.942], [6.169, 3.27, 16.25], [3.002, 6.886, 23.954], [6.456, 10.419, 20.4], [4.754, 1.31, 22.138], [10.001, 5.444, 22.43], [8.253, 6.562, 22.134], [6.505, 1.632, 23.952], [2.975, 10.51, 20.22], [8.094, 9.605, 19.562], [4.753, 8.032, 23.526], [1.414, 3.745, 16.24], [1.246, 9.286, 21.942], [8.256, 4.036, 21.945], [9.184, 2.46, 16.892], [10.039, 10.21, 20.084], [1.35, 10.273, 18.102], [1.253, 1.313, 22.137], [3.0, 5.445, 22.432], [4.752, 6.559, 22.139], [1.298, 3.976, 19.871], [3.182, 2.817, 19.715], [6.505, 4.074, 23.9], [2.941, 5.306, 20.266], [8.256, 1.313, 22.134], [6.732, 1.013, 16.697], [8.374, 7.632, 19.454], [1.252, 4.035, 21.95], [2.999, 9.325, 23.894], [6.504, 6.884, 23.952], [8.256, 2.78, 23.527], [6.504, 5.446, 22.429], [8.267, 5.74, 19.644], [4.755, 9.284, 21.942], [6.426, 9.242, 18.262], [0.757, 2.21, 19.098], [3.426, 9.353, 16.153], [8.28, 1.293, 18.909], [1.201, 1.729, 16.534], [10.077, 5.101, 20.272], [8.255, 8.032, 23.525], [9.974, 7.084, 16.446], [9.999, 4.072, 23.904], [1.496, 0.921, 14.374], [10.093, 0.981, 17.906], [1.25, 8.033, 23.526], [1.208, 7.467, 19.164], [10.0, 6.88, 23.954], [10.004, 10.694, 22.427], [10.003, 1.629, 23.955], [1.251, 6.561, 22.138], [4.788, 9.585, 19.588], [10.062, 0.571, 14.037], [6.42, 5.382, 20.316], [2.779, 6.52, 18.446], [3.003, 4.075, 23.905], [1.253, 2.779, 23.532], [5.649, 9.29, 13.793], [2.894, 7.487, 16.665], [10.274, 4.533, 15.595], [3.958, 8.311, 14.436], [4.61, 4.329, 16.424], [1.52, 6.834, 14.364], [4.508, 5.179, 18.076], [5.415, 9.787, 15.687], [5.922, 0.936, 13.806], [3.452, 0.76, 15.243], [3.293, 6.539, 14.65], [9.817, 8.466, 13.92], [0.467, 7.985, 15.185], [8.56, 9.885, 12.114], [8.191, 4.804, 17.845], [1.507, 9.568, 15.379], [8.885, 9.792, 17.45], [4.499, 3.192, 14.506], [3.932, 7.88, 19.349], [5.268, 1.507, 15.344], [7.248, 9.44, 16.589], [3.382, 5.274, 13.326], [7.796, 5.589, 14.874], [9.002, 5.57, 16.237], [7.451, 2.534, 17.663]]}, "run_times": ["melt and quench of 2 cells with the learned potential PET-MAD, 64 runs (169 atoms): 2,321 to 8,262 s each on 4 vCPUs (AMD EPYC, Intel Xeon).", "r²SCAN relaxation, 128 runs (169 atoms): 108 to 1,834 s each on 16 vCPUs (AMD EPYC, Intel Xeon).", "HSE06 single point, 4 runs (169 atoms): 456 to 996 s each on 16 vCPUs (AMD EPYC, Intel Xeon)."]}